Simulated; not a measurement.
{"material": "amorphous Zr₀.₈Ge₀.₂O₂ on 4H-SiC", "family": "amorphous insulators on GaN and silicon carbide", "design": {"channel": "4H-SiC", "host": "Zr", "guest": "Ge", "share": 0.2, "nitrogen": 0}, "what": "one periodic stack of partly crystallised Zr₀.₈Ge₀.₂O₂ and 4H-SiC(0001), with two interfaces", "formula": "Zr24C120Ge6H24O72Si120", "method": "Quenched from the melt with the learned potential PET-MAD, and partly relaxed in r²SCAN with the channel's inner planes held. The barriers use this stack's line-up, HSE06 edges for the channel, and dielectric-dependent PBE0 edges for the vibrating glass. The channel is two mirrored halves, whose backs are capped with hydrogen and face each other across a gap.", "check_against_measurements": {"summary": "Barriers for holes were compared with 18 photoemission values from three groups, mostly of simple oxides on GaN. A change of insulator within one group's values was 0.63 eV off, against 1.03 eV for predicting no change, but among the metal oxides alone it was hardly better than predicting no change. Barriers for electrons failed the same check (1.6 eV off, no better than no change), and oxynitrides, the interface's own dipole and the other properties are unchecked.", "properties": {"barrier for holes": {"bar": "missed, with an error in a change of 0.63 eV, where 0.5 was allowed and predicting no change gives 1.03", "least_change_taken_as_resolved": "0.65 eV"}}, "failed": {"barrier for electrons": "an error in a change of 1.63 eV, against a bar of 0.50 and 1.60 for predicting no change"}}, "known_limit": "Against 12 measured cases on GaN and SiC, ten of this method's conduction edges were within about 0.8 eV, as often high as low. MgO's was about 3 eV too low, and that of an oxide of Al and Ti 1.5 eV too high. So a change in the barrier for electrons between insulators was no better than predicting none.", "caveats": ["By our own rule, a cell is partly crystallised if its cations' strongest Bragg peak is over half a perfect crystal's. Glassy ones have 0.15 to 0.4 of it, and some lie between.", "The hybrid's gaps of these glasses can miss those of real films by about 2 eV either way. Silica's is 9.9 eV against a measured 8.9 (Afanas'ev and Stesmans, 2000), and MgO's barriers on GaN are 2.3 eV for holes and 0.1 for electrons, against a measured 1.2 and 2.8 (Supardan and colleagues, 2019)."], "quench_ps": 13.8, "partly_crystallised": true, "strongest_bragg_peak_of_the_cations": 0.594, "barriers_ev": {"electrons": 0.437, "holes": 2.271}, "r2scan_gap_at_one_k_point_ev": 2.463, "largest_force_left_ev_angstrom": 0.083, "structure_from_learned_potential": {"lattice_angstrom": [[9.228, 5.328, 0.0], [-9.228, 5.328, 0.0], [0.0, 0.0, 43.432]], "sites_fractional": [["Si", 0.0015, 0.5024, 0.6302], ["Si", 0.169, 0.8366, 0.6309], ["Si", 0.0034, 0.0048, 0.6304], ["Si", 0.171, 0.3386, 0.6308], ["Si", 0.3354, 0.6712, 0.6318], ["Si", 0.3363, 0.1699, 0.6331], ["Si", 0.5022, 0.5036, 0.6324], ["Si", 0.6711, 0.8354, 0.6322], ["Si", 0.5015, 0.0003, 0.6321], ["Si", 0.673, 0.3403, 0.6322], ["Si", 0.8426, 0.6727, 0.6312], ["Si", 0.8346, 0.1631, 0.6309], ["C", 0.1688, 0.669, 0.6166], ["C", 0.3363, 0.0034, 0.6174], ["C", 0.1716, 0.1718, 0.6172], ["C", 0.3364, 0.5045, 0.6168], ["C", 0.5034, 0.8349, 0.6172], ["C", 0.5033, 0.3364, 0.6181], ["C", 0.6709, 0.6683, 0.6179], ["C", 0.8345, 0.9999, 0.6158], ["C", 0.6689, 0.1693, 0.6182], ["C", 0.8366, 0.5035, 0.6162], ["C", 0.0049, 0.8386, 0.6159], ["C", 0.0011, 0.3336, 0.6168], ["Si", 0.1671, 0.6671, 0.5731], ["Si", 0.3337, 0.0008, 0.5736], ["Si", 0.1678, 0.1677, 0.5734], ["Si", 0.3339, 0.5009, 0.5733], ["Si", 0.5006, 0.8335, 0.5735], ["Si", 0.5005, 0.3338, 0.5739], ["Si", 0.6673, 0.6669, 0.5738], ["Si", 0.8331, 0.9997, 0.5729], ["Si", 0.6668, 0.1671, 0.5737], ["Si", 0.8335, 0.5005, 0.573], ["Si", 0.0007, 0.8341, 0.5729], ["Si", 0.0001, 0.3331, 0.5731], ["C", 0.1667, 0.5, 0.5586], ["C", 0.3333, 0.8333, 0.5586], ["C", 0.1667, 1.0, 0.5586], ["C", 0.3333, 0.3333, 0.5586], ["C", 0.5, 0.6667, 0.5586], ["C", 0.5, 0.1667, 0.5586], ["C", 0.6667, 0.5, 0.5586], ["C", 0.8333, 0.8333, 0.5586], ["C", 0.6667, 1.0, 0.5586], ["C", 0.8333, 0.3333, 0.5586], ["C", 0.0, 0.6667, 0.5586], ["C", 0.0, 0.1667, 0.5586], ["Si", 0.1667, 0.5, 0.515], ["Si", 0.3333, 0.8333, 0.515], ["Si", 0.1667, 1.0, 0.515], ["Si", 0.3333, 0.3333, 0.515], ["Si", 0.5, 0.6667, 0.515], ["Si", 0.5, 0.1667, 0.515], ["Si", 0.6667, 0.5, 0.515], ["Si", 0.8333, 0.8333, 0.515], ["Si", 0.6667, 1.0, 0.515], ["Si", 0.8333, 0.3333, 0.515], ["Si", 0.0, 0.6667, 0.515], ["Si", 0.0, 0.1667, 0.515], ["C", 0.1667, 0.6667, 0.5005], ["C", 0.3333, 0.0, 0.5005], ["C", 0.1667, 0.1667, 0.5005], ["C", 0.3333, 0.5, 0.5005], ["C", 0.5, 0.8333, 0.5005], ["C", 0.5, 0.3333, 0.5005], ["C", 0.6667, 0.6667, 0.5005], ["C", 0.8333, 0.0, 0.5005], ["C", 0.6667, 0.1667, 0.5005], ["C", 0.8333, 0.5, 0.5005], ["C", 0.0, 0.8333, 0.5005], ["C", 0.0, 0.3333, 0.5005], ["Si", 0.1667, 0.6667, 0.457], ["Si", 0.3333, 0.0, 0.457], ["Si", 0.1667, 0.1667, 0.457], ["Si", 0.3333, 0.5, 0.457], ["Si", 0.5, 0.8333, 0.457], ["Si", 0.5, 0.3333, 0.457], ["Si", 0.6667, 0.6667, 0.457], ["Si", 0.8333, 0.0, 0.457], ["Si", 0.6667, 0.1667, 0.457], ["Si", 0.8333, 0.5, 0.457], ["Si", 0.0, 0.8333, 0.457], ["Si", 0.0, 0.3333, 0.457], ["C", 1.0, 0.5, 0.4427], ["C", 0.1667, 0.8333, 0.4427], ["C", 0.0, 0.0, 0.4427], ["C", 0.1667, 0.3333, 0.4427], ["C", 0.3333, 0.6667, 0.4427], ["C", 0.3333, 0.1667, 0.4427], ["C", 0.5, 0.5, 0.4427], ["C", 0.6667, 0.8333, 0.4427], ["C", 0.5, 1.0, 0.4427], ["C", 0.6667, 0.3333, 0.4427], ["C", 0.8333, 0.6667, 0.4427], ["C", 0.8333, 0.1667, 0.4427], ["Si", 1.0, 0.5, 0.3991], ["Si", 0.1667, 0.8333, 0.3991], ["Si", 0.0, 0.0, 0.3991], ["Si", 0.1667, 0.3333, 0.3991], ["Si", 0.3333, 0.6667, 0.3991], ["Si", 0.3333, 0.1667, 0.3991], ["Si", 0.5, 0.5, 0.3991], ["Si", 0.6667, 0.8333, 0.3991], ["Si", 0.5, 1.0, 0.3991], ["Si", 0.6667, 0.3333, 0.3991], ["Si", 0.8333, 0.6667, 0.3991], ["Si", 0.8333, 0.1667, 0.3991], ["C", 0.1667, 0.6667, 0.3846], ["C", 0.3333, 0.0, 0.3846], ["C", 0.1667, 0.1667, 0.3846], ["C", 0.3333, 0.5, 0.3846], ["C", 0.5, 0.8333, 0.3846], ["C", 0.5, 0.3333, 0.3846], ["C", 0.6667, 0.6667, 0.3846], ["C", 0.8333, 0.0, 0.3846], ["C", 0.6667, 0.1667, 0.3846], ["C", 0.8333, 0.5, 0.3846], ["C", 0.0, 0.8333, 0.3846], ["C", 0.0, 0.3333, 0.3846], ["H", 0.1667, 0.6667, 0.3599], ["H", 0.3333, 0.0, 0.3599], ["H", 0.1667, 0.1667, 0.3599], ["H", 0.3333, 0.5, 0.3599], ["H", 0.5, 0.8333, 0.3599], ["H", 0.5, 0.3333, 0.3599], ["H", 0.6667, 0.6667, 0.3599], ["H", 0.8333, 0.0, 0.3599], ["H", 0.6667, 0.1667, 0.3599], ["H", 0.8333, 0.5, 0.3599], ["H", 0.0, 0.8333, 0.3599], ["H", 0.0, 0.3333, 0.3599], ["Si", 0.9995, 0.5002, 0.9998], ["Si", 0.168, 0.8354, 0.9999], ["Si", 0.9999, 0.9979, 0.9989], ["Si", 0.1655, 0.3347, 0.0009], ["Si", 0.3335, 0.6688, 0.9991], ["Si", 0.3365, 0.1694, 0.9996], ["Si", 0.4996, 0.5021, 0.0005], ["Si", 0.6696, 0.8377, 0.9987], ["Si", 0.5003, 0.9991, 0.9985], ["Si", 0.669, 0.3356, 0.0018], ["Si", 0.836, 0.6667, 0.0004], ["Si", 0.8348, 0.1705, 0.9994], ["C", 0.1671, 0.6677, 0.0139], ["C", 0.3355, 0.0022, 0.0137], ["C", 0.1679, 0.1669, 0.0133], ["C", 0.334, 0.5028, 0.0143], ["C", 0.5007, 0.834, 0.0137], ["C", 0.5013, 0.3358, 0.0149], ["C", 0.6678, 0.669, 0.0134], ["C", 0.8357, 0.0034, 0.0138], ["C", 0.6659, 0.1663, 0.0139], ["C", 0.8343, 0.5003, 0.0153], ["C", 0.0017, 0.8339, 0.0149], ["C", 0.9994, 0.3345, 0.0149], ["Si", 0.1667, 0.6668, 0.0576], ["Si", 0.3338, 0.0004, 0.0576], ["Si", 0.1667, 0.1662, 0.0575], ["Si", 0.3336, 0.501, 0.0579], ["Si", 0.5001, 0.8334, 0.0574], ["Si", 0.5001, 0.3337, 0.0583], ["Si", 0.6668, 0.6674, 0.0575], ["Si", 0.8339, 0.0007, 0.0574], ["Si", 0.6663, 0.1661, 0.0578], ["Si", 0.8338, 0.5002, 0.0583], ["Si", 0.0004, 0.8335, 0.0579], ["Si", 0.9996, 0.3333, 0.058], ["C", 0.1667, 0.5, 0.0723], ["C", 0.3333, 0.8333, 0.0723], ["C", 0.1667, 1.0, 0.0723], ["C", 0.3333, 0.3333, 0.0723], ["C", 0.5, 0.6667, 0.0723], ["C", 0.5, 0.1667, 0.0723], ["C", 0.6667, 0.5, 0.0723], ["C", 0.8333, 0.8333, 0.0723], ["C", 0.6667, 1.0, 0.0723], ["C", 0.8333, 0.3333, 0.0723], ["C", 0.0, 0.6667, 0.0723], ["C", 0.0, 0.1667, 0.0723], ["Si", 0.1667, 0.5, 0.1159], ["Si", 0.3333, 0.8333, 0.1159], ["Si", 0.1667, 1.0, 0.1159], ["Si", 0.3333, 0.3333, 0.1159], ["Si", 0.5, 0.6667, 0.1159], ["Si", 0.5, 0.1667, 0.1159], ["Si", 0.6667, 0.5, 0.1159], ["Si", 0.8333, 0.8333, 0.1159], ["Si", 0.6667, 1.0, 0.1159], ["Si", 0.8333, 0.3333, 0.1159], ["Si", 0.0, 0.6667, 0.1159], ["Si", 0.0, 0.1667, 0.1159], ["C", 0.1667, 0.6667, 0.1305], ["C", 0.3333, 0.0, 0.1305], ["C", 0.1667, 0.1667, 0.1305], ["C", 0.3333, 0.5, 0.1305], ["C", 0.5, 0.8333, 0.1305], ["C", 0.5, 0.3333, 0.1305], ["C", 0.6667, 0.6667, 0.1305], ["C", 0.8333, 0.0, 0.1305], ["C", 0.6667, 0.1667, 0.1305], ["C", 0.8333, 0.5, 0.1305], ["C", 0.0, 0.8333, 0.1305], ["C", 0.0, 0.3333, 0.1305], ["Si", 0.1667, 0.6667, 0.1739], ["Si", 0.3333, 0.0, 0.1739], ["Si", 0.1667, 0.1667, 0.1739], ["Si", 0.3333, 0.5, 0.1739], ["Si", 0.5, 0.8333, 0.1739], ["Si", 0.5, 0.3333, 0.1739], ["Si", 0.6667, 0.6667, 0.1739], ["Si", 0.8333, 0.0, 0.1739], ["Si", 0.6667, 0.1667, 0.1739], ["Si", 0.8333, 0.5, 0.1739], ["Si", 0.0, 0.8333, 0.1739], ["Si", 0.0, 0.3333, 0.1739], ["C", 1.0, 0.5, 0.1883], ["C", 0.1667, 0.8333, 0.1883], ["C", 0.0, 0.0, 0.1883], ["C", 0.1667, 0.3333, 0.1883], ["C", 0.3333, 0.6667, 0.1883], ["C", 0.3333, 0.1667, 0.1883], ["C", 0.5, 0.5, 0.1883], ["C", 0.6667, 0.8333, 0.1883], ["C", 0.5, 1.0, 0.1883], ["C", 0.6667, 0.3333, 0.1883], ["C", 0.8333, 0.6667, 0.1883], ["C", 0.8333, 0.1667, 0.1883], ["Si", 1.0, 0.5, 0.2319], ["Si", 0.1667, 0.8333, 0.2319], ["Si", 0.0, 0.0, 0.2319], ["Si", 0.1667, 0.3333, 0.2319], ["Si", 0.3333, 0.6667, 0.2319], ["Si", 0.3333, 0.1667, 0.2319], ["Si", 0.5, 0.5, 0.2319], ["Si", 0.6667, 0.8333, 0.2319], ["Si", 0.5, 1.0, 0.2319], ["Si", 0.6667, 0.3333, 0.2319], ["Si", 0.8333, 0.6667, 0.2319], ["Si", 0.8333, 0.1667, 0.2319], ["C", 0.1667, 0.6667, 0.2464], ["C", 0.3333, 0.0, 0.2464], ["C", 0.1667, 0.1667, 0.2464], ["C", 0.3333, 0.5, 0.2464], ["C", 0.5, 0.8333, 0.2464], ["C", 0.5, 0.3333, 0.2464], ["C", 0.6667, 0.6667, 0.2464], ["C", 0.8333, 0.0, 0.2464], ["C", 0.6667, 0.1667, 0.2464], ["C", 0.8333, 0.5, 0.2464], ["C", 0.0, 0.8333, 0.2464], ["C", 0.0, 0.3333, 0.2464], ["H", 0.1667, 0.6667, 0.271], ["H", 0.3333, 0.0, 0.271], ["H", 0.1667, 0.1667, 0.271], ["H", 0.3333, 0.5, 0.271], ["H", 0.5, 0.8333, 0.271], ["H", 0.5, 0.3333, 0.271], ["H", 0.6667, 0.6667, 0.271], ["H", 0.8333, 0.0, 0.271], ["H", 0.6667, 0.1667, 0.271], ["H", 0.8333, 0.5, 0.271], ["H", 0.0, 0.8333, 0.271], ["H", 0.0, 0.3333, 0.271], ["Zr", 0.1371, 0.2734, 0.7545], ["O", 0.8728, 0.585, 0.7208], ["O", 0.6854, 0.3529, 0.6699], ["O", 0.1695, 0.8326, 0.6687], ["O", 0.8477, 0.6652, 0.9633], ["O", 0.0332, 0.0783, 0.794], ["O", 0.4935, 0.9866, 0.6694], ["Zr", 0.7531, 0.3513, 0.8208], ["O", 0.2892, 0.6721, 0.9019], ["O", 0.9953, 0.4952, 0.6682], ["O", 0.4355, 0.9084, 0.8422], ["O", 0.8367, 0.5314, 0.785], ["Zr", 0.6792, 0.5564, 0.8821], ["O", 0.7425, 0.9992, 0.7852], ["Ge", 0.1944, 0.9413, 0.8753], ["O", 0.5392, 0.898, 0.9015], ["Zr", 0.759, 0.1552, 0.7549], ["O", 0.1465, 0.7033, 0.7186], ["O", 0.8692, 0.5139, 0.8949], ["O", 0.2012, 0.1033, 0.8522], ["Zr", 0.9745, 0.8189, 0.9328], ["O", 0.3643, 0.0089, 0.8945], ["O", 0.8862, 0.8202, 0.8034], ["Zr", 0.8447, 0.3731, 0.9279], ["O", 0.8924, 0.0692, 0.904], ["O", 0.044, 0.4156, 0.9063], ["Zr", 0.3322, 0.8481, 0.9298], ["O", 0.8127, 0.7367, 0.9028], ["O", 0.3691, 0.0076, 0.7263], ["Zr", 0.5921, 0.8003, 0.7619], ["O", 0.4951, 0.9857, 0.9604], ["Zr", 0.8317, 0.0305, 0.826], ["O", 0.9831, 0.3189, 0.7804], ["Zr", 0.9889, 0.3336, 0.6931], ["O", 0.3267, 0.3635, 0.7289], ["O", 0.0971, 0.7849, 0.7725], ["Zr", 0.8484, 0.9542, 0.6995], ["O", 0.1377, 0.4452, 0.7275], ["Ge", 0.5074, 0.3424, 0.9461], ["O", 0.5719, 0.3772, 0.9096], ["Zr", 0.0054, 0.9069, 0.7619], ["O", 0.5176, 0.5976, 0.88], ["O", 0.6777, 0.8642, 0.8474], ["O", 0.2601, 0.3397, 0.9047], ["Zr", 0.2872, 0.8474, 0.8036], ["O", 0.7973, 0.8548, 0.7425], ["O", 0.1765, 0.1078, 0.7456], ["O", 0.3593, 0.1848, 0.9613], ["O", 0.7029, 0.1824, 0.9075], ["O", 0.0049, 0.8737, 0.7148], ["Ge", 0.0181, 0.7351, 0.6952], ["O", 0.8257, 0.1805, 0.9615], ["O", 0.6078, 0.6405, 0.785], ["Zr", 0.4004, 0.8637, 0.7058], ["O", 0.6857, 0.843, 0.6699], ["O", 0.031, 0.221, 0.8451], ["O", 0.9474, 0.1551, 0.7266], ["O", 0.6659, 0.3426, 0.963], ["Zr", 0.235, 0.4799, 0.929], ["Ge", 0.7595, 0.6374, 0.8003], ["Zr", 0.4715, 0.7445, 0.8655], ["O", 0.6779, 0.8554, 0.9614], ["O", 0.9675, 0.4581, 0.8396], ["O", 0.1754, 0.8409, 0.9618], ["O", 0.3359, 0.1739, 0.6708], ["O", 0.2879, 0.0433, 0.7997], ["O", 0.2553, 0.5837, 0.8482], ["Zr", 0.7217, 0.0108, 0.9296], ["O", 0.6274, 0.979, 0.7285], ["Ge", 0.731, 0.4148, 0.7078], ["Ge", 0.2085, 0.1436, 0.8121], ["O", 0.9872, 0.4902, 0.9624], ["O", 0.1726, 0.3565, 0.6693], ["Zr", 0.5691, 0.0928, 0.8681], ["O", 0.8657, 0.6813, 0.6684], ["O", 0.6747, 0.2319, 0.7834], ["O", 0.1465, 0.7994, 0.8479], ["O", 0.4899, 0.4868, 0.962], ["Zr", 0.3621, 0.1842, 0.7161], ["Zr", 0.351, 0.5204, 0.6992], ["O", 0.7249, 0.5444, 0.8362], ["O", 0.9957, 0.9795, 0.9617], ["Zr", 0.0336, 0.5792, 0.7566], ["O", 0.4887, 0.5072, 0.67], ["O", 0.845, 0.1537, 0.669], ["O", 0.4458, 0.699, 0.726], ["O", 0.5839, 0.2675, 0.85], ["O", 0.327, 0.6699, 0.9607], ["O", 0.3355, 0.6754, 0.67], ["O", 0.8299, 0.33, 0.7228], ["O", 0.2533, 0.3255, 0.8002], ["Zr", 0.09, 0.1742, 0.886], ["Zr", 0.0836, 0.5982, 0.8762], ["O", 0.4397, 0.8427, 0.7802], ["O", 0.0969, 0.9931, 0.9005], ["O", 0.1638, 0.3461, 0.9638], ["O", 0.7488, 0.1579, 0.8394], ["O", 0.1735, 0.6058, 0.7907], ["Zr", 0.1222, 0.4243, 0.819], ["O", 0.1194, 0.7727, 0.9062], ["O", 0.568, 0.335, 0.7264], ["O", 0.0006, 0.0109, 0.6675]]}, "structure_after_r2scan": {"lattice_angstrom": [[9.228, 5.328, 0.0], [-9.228, 5.328, 0.0], [0.0, 0.0, 43.432]], "sites_fractional": [["Si", 0.9986, 0.4999, 0.6297], ["Si", 0.1641, 0.8321, 0.6315], ["Si", 0.0007, 0.0021, 0.6303], ["Si", 0.1685, 0.3367, 0.6304], ["Si", 0.334, 0.6694, 0.6318], ["Si", 0.3334, 0.1665, 0.6327], ["Si", 0.5002, 0.5009, 0.632], ["Si", 0.6688, 0.8342, 0.6317], ["Si", 0.5004, 0.9998, 0.6312], ["Si", 0.6703, 0.3374, 0.632], ["Si", 0.8382, 0.6696, 0.6304], ["Si", 0.8331, 0.1625, 0.6307], ["C", 0.1671, 0.667, 0.6168], ["C", 0.3328, 0.9998, 0.6176], ["C", 0.169, 0.1696, 0.6172], ["C", 0.3348, 0.5028, 0.6168], ["C", 0.5014, 0.8337, 0.617], ["C", 0.5011, 0.3338, 0.6181], ["C", 0.6679, 0.6667, 0.6177], ["C", 0.8329, 0.9988, 0.6158], ["C", 0.6678, 0.1682, 0.6177], ["C", 0.8337, 0.5013, 0.6159], ["C", 0.0019, 0.8362, 0.6159], ["C", 0.9995, 0.3322, 0.6164], ["Si", 0.167, 0.6668, 0.5732], ["Si", 0.3328, 0.9998, 0.5736], ["Si", 0.1673, 0.1672, 0.5734], ["Si", 0.3336, 0.5007, 0.5732], ["Si", 0.5002, 0.833, 0.5734], ["Si", 0.5002, 0.3333, 0.5738], ["Si", 0.6667, 0.6666, 0.5736], ["Si", 0.8328, 0.9994, 0.5728], ["Si", 0.6668, 0.167, 0.5735], ["Si", 0.833, 0.5, 0.5728], ["Si", 0.0004, 0.8339, 0.5729], ["Si", 0.9998, 0.3328, 0.5729], ["C", 0.1667, 0.5, 0.5586], ["C", 0.3333, 0.8333, 0.5586], ["C", 0.1667, 1.0, 0.5586], ["C", 0.3333, 0.3333, 0.5586], ["C", 0.5, 0.6667, 0.5586], ["C", 0.5, 0.1667, 0.5586], ["C", 0.6667, 0.5, 0.5586], ["C", 0.8333, 0.8333, 0.5586], ["C", 0.6667, 1.0, 0.5586], ["C", 0.8333, 0.3333, 0.5586], ["C", 0.0, 0.6667, 0.5586], ["C", 0.0, 0.1667, 0.5586], ["Si", 0.1667, 0.5, 0.515], ["Si", 0.3333, 0.8333, 0.515], ["Si", 0.1667, 1.0, 0.515], ["Si", 0.3333, 0.3333, 0.515], ["Si", 0.5, 0.6667, 0.515], ["Si", 0.5, 0.1667, 0.515], ["Si", 0.6667, 0.5, 0.515], ["Si", 0.8333, 0.8333, 0.515], ["Si", 0.6667, 1.0, 0.515], ["Si", 0.8333, 0.3333, 0.515], ["Si", 0.0, 0.6667, 0.515], ["Si", 0.0, 0.1667, 0.515], ["C", 0.1667, 0.6667, 0.5005], ["C", 0.3333, 0.0, 0.5005], ["C", 0.1667, 0.1667, 0.5005], ["C", 0.3333, 0.5, 0.5005], ["C", 0.5, 0.8333, 0.5005], ["C", 0.5, 0.3333, 0.5005], ["C", 0.6667, 0.6667, 0.5005], ["C", 0.8333, 0.0, 0.5005], ["C", 0.6667, 0.1667, 0.5005], ["C", 0.8333, 0.5, 0.5005], ["C", 0.0, 0.8333, 0.5005], ["C", 0.0, 0.3333, 0.5005], ["Si", 0.1667, 0.6667, 0.457], ["Si", 0.3333, 0.0, 0.457], ["Si", 0.1667, 0.1667, 0.457], ["Si", 0.3333, 0.5, 0.457], ["Si", 0.5, 0.8333, 0.457], ["Si", 0.5, 0.3333, 0.457], ["Si", 0.6667, 0.6667, 0.457], ["Si", 0.8333, 0.0, 0.457], ["Si", 0.6667, 0.1667, 0.457], ["Si", 0.8333, 0.5, 0.457], ["Si", 0.0, 0.8333, 0.457], ["Si", 0.0, 0.3333, 0.457], ["C", 1.0, 0.5, 0.4427], ["C", 0.1667, 0.8333, 0.4427], ["C", 0.0, 0.0, 0.4427], ["C", 0.1667, 0.3333, 0.4427], ["C", 0.3333, 0.6667, 0.4427], ["C", 0.3333, 0.1667, 0.4427], ["C", 0.5, 0.5, 0.4427], ["C", 0.6667, 0.8333, 0.4427], ["C", 0.5, 1.0, 0.4427], ["C", 0.6667, 0.3333, 0.4427], ["C", 0.8333, 0.6667, 0.4427], ["C", 0.8333, 0.1667, 0.4427], ["Si", 1.0, 0.5, 0.3991], ["Si", 0.1667, 0.8333, 0.3991], ["Si", 0.0, 0.0, 0.3991], ["Si", 0.1667, 0.3333, 0.3991], ["Si", 0.3333, 0.6667, 0.3991], ["Si", 0.3333, 0.1667, 0.3991], ["Si", 0.5, 0.5, 0.3991], ["Si", 0.6667, 0.8333, 0.3991], ["Si", 0.5, 1.0, 0.3991], ["Si", 0.6667, 0.3333, 0.3991], ["Si", 0.8333, 0.6667, 0.3991], ["Si", 0.8333, 0.1667, 0.3991], ["C", 0.1667, 0.6667, 0.3846], ["C", 0.3333, 0.0, 0.3846], ["C", 0.1667, 0.1667, 0.3846], ["C", 0.3333, 0.5, 0.3846], ["C", 0.5, 0.8333, 0.3846], ["C", 0.5, 0.3333, 0.3846], ["C", 0.6667, 0.6667, 0.3846], ["C", 0.8333, 0.0, 0.3846], ["C", 0.6667, 0.1667, 0.3846], ["C", 0.8333, 0.5, 0.3846], ["C", 0.0, 0.8333, 0.3846], ["C", 0.0, 0.3333, 0.3846], ["H", 0.1667, 0.6667, 0.3599], ["H", 0.3333, 0.0, 0.3599], ["H", 0.1667, 0.1667, 0.3599], ["H", 0.3333, 0.5, 0.3599], ["H", 0.5, 0.8333, 0.3599], ["H", 0.5, 0.3333, 0.3599], ["H", 0.6667, 0.6667, 0.3599], ["H", 0.8333, 0.0, 0.3599], ["H", 0.6667, 0.1667, 0.3599], ["H", 0.8333, 0.5, 0.3599], ["H", 0.0, 0.8333, 0.3599], ["H", 0.0, 0.3333, 0.3599], ["Si", 0.999, 0.4962, 0.9989], ["Si", 0.1651, 0.8329, 0.9998], ["Si", 0.9978, 0.9959, 0.9991], ["Si", 0.1643, 0.3302, 0.0014], ["Si", 0.3308, 0.6659, 0.9991], ["Si", 0.334, 0.1666, 0.0], ["Si", 0.4987, 0.5004, 0.0009], ["Si", 0.6674, 0.8347, 0.9988], ["Si", 0.497, 0.9956, 0.9983], ["Si", 0.6663, 0.3327, 0.002], ["Si", 0.8339, 0.6636, 0.0002], ["Si", 0.8318, 0.1675, 0.9991], ["C", 0.1644, 0.6651, 0.0136], ["C", 0.3332, 0.9994, 0.0136], ["C", 0.166, 0.1633, 0.0139], ["C", 0.3324, 0.5005, 0.0143], ["C", 0.4987, 0.8313, 0.0135], ["C", 0.4995, 0.3335, 0.0151], ["C", 0.6669, 0.6671, 0.0135], ["C", 0.8335, 0.0013, 0.0136], ["C", 0.6633, 0.1636, 0.0137], ["C", 0.8339, 0.4975, 0.0146], ["C", 0.9993, 0.8315, 0.0147], ["C", 0.9977, 0.3313, 0.0146], ["Si", 0.1659, 0.6661, 0.0575], ["Si", 0.3334, 0.9998, 0.0576], ["Si", 0.1662, 0.1654, 0.0577], ["Si", 0.3334, 0.5008, 0.0579], ["Si", 0.4996, 0.8329, 0.0574], ["Si", 0.4997, 0.3332, 0.0584], ["Si", 0.6668, 0.6672, 0.0576], ["Si", 0.8335, 0.0005, 0.0574], ["Si", 0.6657, 0.1654, 0.0577], ["Si", 0.834, 0.4997, 0.058], ["Si", 1.0, 0.833, 0.0579], ["Si", 0.999, 0.3327, 0.0579], ["C", 0.1667, 0.5, 0.0723], ["C", 0.3333, 0.8333, 0.0723], ["C", 0.1667, 1.0, 0.0723], ["C", 0.3333, 0.3333, 0.0723], ["C", 0.5, 0.6667, 0.0723], ["C", 0.5, 0.1667, 0.0723], ["C", 0.6667, 0.5, 0.0723], ["C", 0.8333, 0.8333, 0.0723], ["C", 0.6667, 1.0, 0.0723], ["C", 0.8333, 0.3333, 0.0723], ["C", 0.0, 0.6667, 0.0723], ["C", 0.0, 0.1667, 0.0723], ["Si", 0.1667, 0.5, 0.1159], ["Si", 0.3333, 0.8333, 0.1159], ["Si", 0.1667, 1.0, 0.1159], ["Si", 0.3333, 0.3333, 0.1159], ["Si", 0.5, 0.6667, 0.1159], ["Si", 0.5, 0.1667, 0.1159], ["Si", 0.6667, 0.5, 0.1159], ["Si", 0.8333, 0.8333, 0.1159], ["Si", 0.6667, 1.0, 0.1159], ["Si", 0.8333, 0.3333, 0.1159], ["Si", 0.0, 0.6667, 0.1159], ["Si", 0.0, 0.1667, 0.1159], ["C", 0.1667, 0.6667, 0.1305], ["C", 0.3333, 0.0, 0.1305], ["C", 0.1667, 0.1667, 0.1305], ["C", 0.3333, 0.5, 0.1305], ["C", 0.5, 0.8333, 0.1305], ["C", 0.5, 0.3333, 0.1305], ["C", 0.6667, 0.6667, 0.1305], ["C", 0.8333, 0.0, 0.1305], ["C", 0.6667, 0.1667, 0.1305], ["C", 0.8333, 0.5, 0.1305], ["C", 0.0, 0.8333, 0.1305], ["C", 0.0, 0.3333, 0.1305], ["Si", 0.1667, 0.6667, 0.1739], ["Si", 0.3333, 0.0, 0.1739], ["Si", 0.1667, 0.1667, 0.1739], ["Si", 0.3333, 0.5, 0.1739], ["Si", 0.5, 0.8333, 0.1739], ["Si", 0.5, 0.3333, 0.1739], ["Si", 0.6667, 0.6667, 0.1739], ["Si", 0.8333, 0.0, 0.1739], ["Si", 0.6667, 0.1667, 0.1739], ["Si", 0.8333, 0.5, 0.1739], ["Si", 0.0, 0.8333, 0.1739], ["Si", 0.0, 0.3333, 0.1739], ["C", 1.0, 0.5, 0.1883], ["C", 0.1667, 0.8333, 0.1883], ["C", 0.0, 0.0, 0.1883], ["C", 0.1667, 0.3333, 0.1883], ["C", 0.3333, 0.6667, 0.1883], ["C", 0.3333, 0.1667, 0.1883], ["C", 0.5, 0.5, 0.1883], ["C", 0.6667, 0.8333, 0.1883], ["C", 0.5, 1.0, 0.1883], ["C", 0.6667, 0.3333, 0.1883], ["C", 0.8333, 0.6667, 0.1883], ["C", 0.8333, 0.1667, 0.1883], ["Si", 1.0, 0.5, 0.2319], ["Si", 0.1667, 0.8333, 0.2319], ["Si", 0.0, 0.0, 0.2319], ["Si", 0.1667, 0.3333, 0.2319], ["Si", 0.3333, 0.6667, 0.2319], ["Si", 0.3333, 0.1667, 0.2319], ["Si", 0.5, 0.5, 0.2319], ["Si", 0.6667, 0.8333, 0.2319], ["Si", 0.5, 1.0, 0.2319], ["Si", 0.6667, 0.3333, 0.2319], ["Si", 0.8333, 0.6667, 0.2319], ["Si", 0.8333, 0.1667, 0.2319], ["C", 0.1667, 0.6667, 0.2464], ["C", 0.3333, 0.0, 0.2464], ["C", 0.1667, 0.1667, 0.2464], ["C", 0.3333, 0.5, 0.2464], ["C", 0.5, 0.8333, 0.2464], ["C", 0.5, 0.3333, 0.2464], ["C", 0.6667, 0.6667, 0.2464], ["C", 0.8333, 0.0, 0.2464], ["C", 0.6667, 0.1667, 0.2464], ["C", 0.8333, 0.5, 0.2464], ["C", 0.0, 0.8333, 0.2464], ["C", 0.0, 0.3333, 0.2464], ["H", 0.1667, 0.6667, 0.271], ["H", 0.3333, 0.0, 0.271], ["H", 0.1667, 0.1667, 0.271], ["H", 0.3333, 0.5, 0.271], ["H", 0.5, 0.8333, 0.271], ["H", 0.5, 0.3333, 0.271], ["H", 0.6667, 0.6667, 0.271], ["H", 0.8333, 0.0, 0.271], ["H", 0.6667, 0.1667, 0.271], ["H", 0.8333, 0.5, 0.271], ["H", 0.0, 0.8333, 0.271], ["H", 0.0, 0.3333, 0.271], ["Zr", 0.1327, 0.2623, 0.7535], ["O", 0.8317, 0.5744, 0.7215], ["O", 0.6818, 0.3449, 0.6698], ["O", 0.1534, 0.82, 0.6692], ["O", 0.8439, 0.6585, 0.963], ["O", 0.0169, 0.0611, 0.7945], ["O", 0.4974, 0.9912, 0.6686], ["Zr", 0.732, 0.3349, 0.8214], ["O", 0.2658, 0.6598, 0.9019], ["O", 0.9888, 0.4899, 0.6674], ["O", 0.4153, 0.8895, 0.8418], ["O", 0.8109, 0.5153, 0.7857], ["Zr", 0.667, 0.5536, 0.883], ["O", 0.7294, 0.9901, 0.7854], ["Ge", 0.1787, 0.933, 0.8752], ["O", 0.5226, 0.8851, 0.9018], ["Zr", 0.7571, 0.15, 0.755], ["O", 0.0979, 0.6605, 0.7186], ["O", 0.8511, 0.509, 0.8943], ["O", 0.1858, 0.0935, 0.852], ["Zr", 0.9635, 0.8163, 0.9329], ["O", 0.3495, 0.997, 0.8938], ["O", 0.8601, 0.8045, 0.8039], ["Zr", 0.8233, 0.3644, 0.927], ["O", 0.8741, 0.0587, 0.903], ["O", 0.0128, 0.403, 0.9045], ["Zr", 0.3202, 0.841, 0.9298], ["O", 0.7998, 0.7364, 0.903], ["O", 0.3438, 0.9715, 0.7243], ["Zr", 0.5801, 0.7875, 0.7628], ["O", 0.4891, 0.9793, 0.96], ["Zr", 0.8155, 0.0124, 0.8264], ["O", 0.9727, 0.3095, 0.7789], ["Zr", 0.986, 0.3344, 0.693], ["O", 0.3203, 0.343, 0.7271], ["O", 0.0723, 0.767, 0.7726], ["Zr", 0.8434, 0.9476, 0.6992], ["O", 0.1394, 0.4316, 0.7268], ["Ge", 0.501, 0.34, 0.9468], ["O", 0.5616, 0.3715, 0.9099], ["Zr", 0.9852, 0.8911, 0.7624], ["O", 0.5008, 0.584, 0.8782], ["O", 0.655, 0.8498, 0.8471], ["O", 0.2308, 0.3448, 0.9047], ["Zr", 0.2664, 0.827, 0.8027], ["O", 0.7832, 0.8453, 0.7428], ["O", 0.1614, 0.0903, 0.7459], ["O", 0.3551, 0.1813, 0.9615], ["O", 0.6869, 0.1738, 0.9072], ["O", 0.9898, 0.8616, 0.7149], ["Ge", 0.9975, 0.7203, 0.6949], ["O", 0.8179, 0.1745, 0.961], ["O", 0.5844, 0.6214, 0.7853], ["Zr", 0.4211, 0.8628, 0.704], ["O", 0.6795, 0.8426, 0.6697], ["O", 0.0136, 0.2089, 0.8446], ["O", 0.9391, 0.1473, 0.7263], ["O", 0.6607, 0.3394, 0.9631], ["Zr", 0.1913, 0.4704, 0.9319], ["Ge", 0.7353, 0.6207, 0.8013], ["Zr", 0.4476, 0.7271, 0.866], ["O", 0.6739, 0.8498, 0.9613], ["O", 0.9473, 0.4443, 0.8389], ["O", 0.1697, 0.8376, 0.9616], ["O", 0.3297, 0.1651, 0.6704], ["O", 0.27, 0.0257, 0.7996], ["O", 0.2343, 0.5726, 0.8476], ["Zr", 0.7074, 0.0025, 0.9301], ["O", 0.6232, 0.9743, 0.728], ["Ge", 0.7128, 0.3995, 0.7082], ["Ge", 0.1931, 0.1288, 0.8117], ["O", 0.9955, 0.482, 0.9607], ["O", 0.1685, 0.3548, 0.6689], ["Zr", 0.5527, 0.0733, 0.8673], ["O", 0.8525, 0.6747, 0.6678], ["O", 0.6666, 0.2212, 0.7831], ["O", 0.1277, 0.7898, 0.8478], ["O", 0.4943, 0.4878, 0.9626], ["Zr", 0.342, 0.1536, 0.7153], ["Zr", 0.3473, 0.5074, 0.6991], ["O", 0.703, 0.5278, 0.8371], ["O", 0.9914, 0.9775, 0.9618], ["Zr", 0.9996, 0.5569, 0.7569], ["O", 0.4867, 0.5014, 0.6697], ["O", 0.8443, 0.1554, 0.6688], ["O", 0.4465, 0.688, 0.7258], ["O", 0.5591, 0.2427, 0.8488], ["O", 0.3176, 0.6647, 0.9607], ["O", 0.3379, 0.6731, 0.6703], ["O", 0.8323, 0.3363, 0.7245], ["O", 0.237, 0.3102, 0.7996], ["Zr", 0.0748, 0.1693, 0.8861], ["Zr", 0.0634, 0.5895, 0.8753], ["O", 0.4229, 0.8259, 0.78], ["O", 0.0867, 0.9904, 0.9008], ["O", 0.162, 0.3326, 0.9644], ["O", 0.7327, 0.1432, 0.839], ["O", 0.15, 0.591, 0.7905], ["Zr", 0.1032, 0.4108, 0.8184], ["O", 0.1032, 0.7663, 0.9058], ["O", 0.5497, 0.2904, 0.7259], ["O", 0.9957, 0.0066, 0.6676]]}, "definitions": "The barrier for holes is the channel's valence edge less the insulator's, and that for electrons is the insulator's conduction edge less the channel's. By our own rule, the glass's valence edge passes over one filled level for every 20 anions, which in oxides usually puts it 0.2 to 0.7 eV under the highest, and with nitrogen can put it further. Its conduction edge passes over up to as many empty levels that are spread over fewer than ten atoms.", "run_times": ["r²SCAN and HSE06 on the channel's crystal (8 atoms): 8 s on 16 vCPUs (Intel Xeon).", "melt, quench and vibrations of the glass with PET-MAD, 6 runs (105 atoms): 1,757 to 3,074 s each on 4 vCPUs (AMD EPYC).", "r²SCAN relaxation of the glass in the DFT code, 6 runs (105 atoms): 167 to 438 s each on 16 vCPUs (AMD EPYC, Intel Xeon).", "levels of the glass in the DFT code, once with HSE06 and twice with dielectric-dependent PBE0, 6 runs (105 atoms): 314 to 462 s each on 16 vCPUs (AMD EPYC, Intel Xeon).", "melt and quench of the insulator on the channel with PET-MAD, 10 runs (270 atoms): 740 to 2,400 s each on 16 vCPUs (AMD EPYC, Intel Xeon).", "r²SCAN relaxation of the stack in the DFT code, 10 runs (366 atoms): 215 to 810 s each on 16 vCPUs (AMD EPYC, Intel Xeon)."]}